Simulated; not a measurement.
{"formula": "Gd2O2Se", "space_group": "P-3m1", "property": "refractive index and optical absorption", "method": {"name": "r²SCAN by independent particles, moved to HSE06's gap, without excitons, local fields, phonons or spin–orbit coupling", "program": "dft", "known_error": "We have no test on magnets, and in our tests on 54 other crystals with direct gaps over 1.2 eV, it missed the refractive index measured below the gap by 3% on average."}, "notes": ["In a magnet one shift for all transitions is crude, and those within an ion's own shell, which colour many such crystals, are missing. r²SCAN misplaces the f levels of Gd, so the transitions from or to them are unreliable.", "The onsets share the error of HSE06's gap. In our tests on 150 semiconductors to which it gave 1 to 4 eV, HSE06 missed the measured gap by 0.3 eV on average, and was up to about 1 eV too narrow in ionic ones.", "The remaining notes are on the crystal's structure and ground state.", "The gap in r²SCAN is typically 20 to 30% too narrow, by our tests.", "r²SCAN can choose the wrong magnetic order, or give one to a crystal that really has none."], "caution": "Some of these results are doubtful; see the notes after them.", "structure": {"cell": {"a": 3.891, "c": 6.878}, "sites": [["Gd", "2d", "1/3", "2/3", 0.2898], ["O", "2d", "1/3", "2/3", 0.6251], ["Se", "1a", 0, 0, 0]], "relaxed_in": "r²SCAN", "starting_structure": "a measured one from the Crystallography Open Database"}, "values": {"refractive_index_at_long_wavelengths": 2.27, "electronic_permittivity": 5.14, "refractive_index_at_589_nm": 2.34, "refractive_index_at_589_nm_by_polarisation": {"across c": 2.33, "along c": 2.37}, "birefringence_at_long_wavelengths": 0.042, "birefringence_at_589_nm": 0.045, "abbe_number": 23, "onset_of_direct_absorption_at_1_per_μm_eV": 3.87, "onset_above_band_gap_eV": 0.67, "onset_of_direct_absorption_at_10_per_μm_eV": 4.33, "direct_absorption_at_589_nm_per_μm": 0, "efficiency_of_an_ideal_solar_cell_0.5_μm_thick_by_direct_absorption_percent": 0.3}, "measured": ["The measured optical gap is about 3.6 eV, at an unstated temperature, on a powder, taken here to be of the form with space group P-3m1 (Tarasenko et al., Journal of Solid State Chemistry, 2022).", "A measured optical gap includes the effect of vibrations, which usually narrow it, by as much as 1 eV in the widest gaps. The exciton's binding lowers it too, and only some calculations include that. It can lie above a calculated one where the gap is indirect or forbidden, or where it is read from a Tauc plot, which depends on the kind of transition that is assumed."], "ground_state": {"method": "r²SCAN", "program": "dft", "energy_above_hull_meV_per_atom": 0, "magnetic_order": "antiferromagnetic"}, "notes_on_the_results": {"notes": ["Every transition is moved up by 0.80 eV, which makes the least direct gap 3.36 eV, as in HSE06. The band gap in HSE06 is 3.20 eV, and without phonons nothing is absorbed between the two.", "The transition across r²SCAN's least direct gap is weak: its Kane energy 2|p|²/m is 0.03 eV, as a mean over polarisations (0.04 across c and 0.01 along c). That is summed over the 2 transitions within about 0.03 eV of the lowest. The first transition at that point whose mean Kane energy is 1 eV or more lies 1.70 eV higher.", "Direct absorption that is under 1 per μm, but can still matter in a thick piece, begins at the least direct gap of 3.36 eV.", "The polarisations' onsets lie close together: their spread, from where one reaches 1 per μm to where all do, is 0.06 eV.", "Up to 10 eV, the mean ε₂, smoothed, has peaks of 5.2 at 5.7 eV and 10 at 8.0 eV.", "The order of its spins splits polarisations that the given structure makes alike, so the spread of the onsets is unsure, and the birefringence may owe something to that order.", "The remaining notes are on the crystal's structure and ground state.", "Learned potentials relaxed some other structures of this formula and put them higher, and DFT didn't calculate them, so one may still be lower."]}, "run_times": {"this_property": ["HSE06 single point with band energies (10 atoms, 48 k-points, bands at 2 k-points, spin-polarised): 26 s on 16 vCPUs (AMD EPYC).", "r²SCAN single point with independent-particle optics, 2 runs (10 atoms, 288 k-points, spin-polarised): 25 s (1 k-point for the optics, 66 empty bands) and 14 min (85 empty bands) on 16 vCPUs (AMD EPYC).", "Together these used 3.9 vCPU-hours."]}}